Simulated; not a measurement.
{"formula": "GaNb4Te8", "space_group": "R3m", "property": "band gap", "method": {"name": "HSE06, without phonons or spin–orbit coupling", "program": "dft", "known_error": "In our one test on a magnet of a 4d or 5d metal HSE06's gap was about 2 eV wider than the measured one, and in 44 magnetic insulators of 3d metals it missed by 0.7 eV on average."}, "notes": ["The least direct gap is taken within one spin.", "Spin–orbit coupling, which is left out, may narrow this gap.", "In our tests on 257 tellurides, it took 0.2 eV off the gap in the median, and up to 0.6.", "HSE06's band edges were sought on its k-mesh, at points where the ground state's bands lie at or near their edges, and where its own levels pointed to a narrower gap. So a place that symmetry doesn't fix is usually taken from those bands, and is only rough.", "An atomic sphere holds only a third to three quarters of a 4d or 5d ion's spin.", "Coordinates of k are in the reciprocal axes of the conventional cell.", "The remaining notes are on the crystal's structure and ground state.", "r²SCAN+rVV10 can choose the wrong magnetic order, or give one to a crystal that really has none."], "caution": "Some of these results are doubtful; see the notes after them.", "values": {"band_gap_eV": 0.7, "gap_type": "between opposite spins", "valence_top_at": "near k = (0.14, 0, 0.71)", "conduction_bottom_at": "zone-boundary point k = (0, 0.5, 1)", "least_direct_gap_eV": 0.84, "least_direct_gap_at": "zone-boundary point k = (0, 0.5, 1)", "band_gap_with_spin_orbit_eV": null, "sizes_of_the_largest_moments_within_atomic_spheres_μB": {"Nb": 0.65}}, "structure": {"cell": {"a": 7.859, "c": 19.689}, "sites": [["Ga", "3a", 0, 0, 0], ["Nb", "3a", 0, 0, 0.3895], ["Nb", "9b", 0.2044, 0.7956, 0.1975], ["Te", "3a", 0, 0, 0.1337], ["Te", "3a", 0, 0, 0.6357], ["Te", "9b", 0.1804, 0.8196, 0.4482], ["Te", "9b", 0.1795, 0.8205, 0.9491]], "relaxed_in": "r²SCAN+rVV10", "starting_structure": "a calculated one, made by putting other elements into a structure from the Materials Project or the Crystallography Open Database and relaxing it with the learned potential PET-OMat"}, "ground_state": {"method": "r²SCAN+rVV10", "program": "dft", "energy_above_hull_meV_per_atom": 12, "band_gap_eV": 0.26, "band_gap_with_spin_orbit_eV": 0.23, "magnetic_order": "ferromagnetic"}, "notes_on_the_results": {"notes": ["The valence top is in the majority spin, and the conduction bottom in the other.", "HSE06 can hold up moments and open a false gap in a compound of a 4d or 5d metal that is really a metal, as many ruthenates and molybdates are.", "HSE06 with spin–orbit coupling isn't set up here for magnets. The change that the coupling makes in r²SCAN+rVV10 would leave a gap of 0.67 eV, but what it does to this partly filled shell there needn't hold in HSE06.", "The remaining notes are on the crystal's structure and ground state.", "The crystal's relaxation began in space group F-43m with 13 atoms in the primitive cell, and didn't keep that symmetry.", "Calculated moments can open a gap as narrow as this crystal's in one that is really a metal, as r²SCAN's do in TaSe₂, though a real gap may also be wider."]}, "run_times": {"this_property": ["HSE06 single point with band energies, 3 runs (13 atoms, 3×3×3 k-mesh, bands at 5 k-points, spin-polarised): 89 s to 2.2 min each on 16 vCPUs (AMD EPYC), summing to 5.6 min.", "PBEsol+U single point, 7 runs (13 atoms, 2×2×2 k-mesh, spin-polarised): 8 to 19 s each on 4 vCPUs (AMD EPYC), summing to 85 s.", "PBEsol+U search for the lowest filling of the orbitals (13 atoms, 2×2×2 k-mesh, spin-polarised, light settings): 6.5 min on 4 vCPUs (AMD EPYC).", "PBEsol+U single point (13 atoms, 2×2×2 k-mesh, spin-polarised): 30 s on 4 vCPUs (AMD EPYC).", "Together these used 2.1 vCPU-hours."]}}